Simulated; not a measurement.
{"formula": "SrCa3Hf4O12", "space_group": "Pm", "property": "Seebeck coefficient against doping and temperature", "of": {"carriers": "electrons"}, "method": {"name": "Boltzmann equation at a constant relaxation time, on r²SCAN's bands with spin–orbit coupling", "program": "The DFT code and BoltzTraP2 26.3.1", "known_error": "In our only tests with gaps over 1 eV in r²SCAN, on three oxides and TiCoSb, whose gaps reach 2.2 eV, it fell short of all 14 measured coefficients, typically by a third. Our checks add no k-points between the lines that a note describes, so a value can occasionally be off by several times what they show, above all where many bands cross near an edge, as in a supercell."}, "notes": ["Each mass is that of one parabolic band with as many electrons and the same conductivity or Seebeck coefficient.", "The values without an axis are for grains of all orientations side by side. In so low a symmetry the axes are the conductivity's principal ones, which are found anew at each doping and temperature.", "While one sign of carrier conducts, the coefficient depends on how the relaxation time changes with energy, and not on its length. The second set of values has scattering in proportion to the density of states, which in doped crystals missed measurements by more, nearly always falling short, and sometimes had the wrong sign.", "Doping only moves the Fermi level in the static crystal's bands, which is crude at 10²¹ per cm³. Phonon drag and polarons are left out, and whether the crystal can be so doped or so heated isn't calculated.", "The remaining notes are on the crystal's structure and ground state.", "The gap in r²SCAN is typically 20 to 30% too narrow, by our tests."], "structure": {"cell": {"a": 5.61, "b": 8.022, "c": 5.752, "beta": 89.91}, "sites": [["Sr", "1a", -0.0015, 0, -0.0039], ["Ca", "1a", 0.4754, 0, 0.5063], ["Ca", "1b", 0.4986, 0.5, 0.415], ["Ca", "1b", 0.9782, 0.5, 0.9064], ["Hf", "2c", 0.4884, 0.2531, 0.9591], ["Hf", "2c", 0.9896, 0.2522, 0.4565], ["O", "1a", 0.5664, 0, 0.9201], ["O", "1a", 0.8894, 0, 0.4405], ["O", "1b", 0.0891, 0.5, 0.4894], ["O", "1b", 0.3858, 0.5, 1.0015], ["O", "2c", 0.1965, 0.2093, 0.7491], ["O", "2c", 0.2914, 0.1982, 0.2582], ["O", "2c", 0.6947, 0.3063, 0.6648], ["O", "2c", 0.7904, 0.3024, 0.1591]], "relaxed_in": "r²SCAN", "starting_structure": "a calculated one from the Materials Project"}, "values": {"net_doping_per_cm3": [1e+18, 1e+19, 1e+20, 1e+21], "seebeck_coefficient_microvolt_per_K": {"300 K": [-489, -295, -136, -55], "600 K": [-616, -419, -237, -106], "900 K": [-694, -496, -305, -146]}, "seebeck_coefficient_with_scattering_by_density_of_states_microvolt_per_K": {"300 K": [-425, -232, -70, -20], "600 K": [-524, -328, -147, -43], "900 K": [-592, -395, -207, -71]}, "seebeck_coefficient_by_axis_microvolt_per_K": {"best conducting": {"300 K": [-486, -292, -135, -50], "600 K": [-611, -414, -230, -107], "900 K": [-690, -492, -302, -147]}, "second": {"300 K": [-492, -298, -130, -55], "600 K": [-610, -413, -231, -96], "900 K": [-683, -485, -293, -132]}, "third": {"300 K": [-490, -298, -149, -63], "600 K": [-639, -443, -262, -122], "900 K": [-722, -525, -332, -165]}}, "conductivity_over_relaxation_time_1e18_per_ohm_m_s": {"300 K": [0.032, 0.31, 3.0, 26], "600 K": [0.029, 0.29, 2.8, 26], "900 K": [0.027, 0.27, 2.7, 25]}, "conductivity_over_relaxation_time_by_axis_1e18_per_ohm_m_s": {"best conducting": {"300 K": [0.04, 0.4, 3.7, 30], "600 K": [0.035, 0.35, 3.4, 29], "900 K": [0.032, 0.32, 3.1, 28]}, "second": {"300 K": [0.039, 0.39, 3.7, 30], "600 K": [0.035, 0.35, 3.4, 29], "900 K": [0.032, 0.32, 3.1, 27]}, "third": {"300 K": [0.016, 0.16, 1.5, 19], "600 K": [0.017, 0.17, 1.7, 19], "900 K": [0.018, 0.18, 1.8, 19]}}, "fermi_level_above_the_conduction_band_bottom_eV": {"300 K": [-0.08, -0.02, 0.07, 0.26], "600 K": [-0.22, -0.1, 0.03, 0.24], "900 K": [-0.4, -0.22, -0.03, 0.21]}, "conductivity_mass_in_electron_masses": {"300 K": [0.89, 0.9, 0.95, 1.1], "600 K": [0.97, 0.97, 0.99, 1.1], "900 K": [1.0, 1.0, 1.1, 1.1]}, "seebeck_mass_in_electron_masses": {"300 K": [0.97, 0.98, 1.1, 1.9], "600 K": [1.3, 1.3, 1.4, 1.9], "900 K": [1.6, 1.6, 1.6, 2.0]}, "highest_power_factor_over_relaxation_time_1e10_W_per_m_K2_s": {"300 K": 8.0, "600 K": 29, "900 K": 53}, "doping_at_that_power_factor_per_cm3": {"300 K": 1e+21, "600 K": 1e+21, "900 K": 1e+21}, "seebeck_coefficient_at_that_power_factor_microvolt_per_K": {"300 K": -55, "600 K": -106, "900 K": -146}, "with_a_coefficient_of_at_least_100_microvolt_per_K": {"highest_power_factor_over_relaxation_time_1e10_W_per_m_K2_s": {"300 K": 6.7}, "doping_at_that_power_factor_per_cm3": {"300 K": 2e+20}, "seebeck_coefficient_at_that_power_factor_microvolt_per_K": {"300 K": -100}}, "gap_of_these_bands_eV": 4.89}, "ground_state": {"method": "r²SCAN", "program": "dft", "energy_above_hull_meV_per_atom": 8, "magnetic_order": "none"}, "notes_on_the_results": {"notes": ["The bands have a gap of 4.89 eV, against a gap of 4.97 eV without spin–orbit coupling.", "Within 0.3 eV of their bottom, the conduction bands have minima at Γ (one valley) and at Γ (one valley, 0.11 eV higher).", "The sums count the calculated bands' states within 1.2 eV of the band edges, with BoltzTraP2's limit on the Fermi function's argument (fd._FD_XMAX) set to 60. For the second set, our script finds the mean squared velocity at each energy in bins of 0.005 meV, on up to eight randomly shifted k-meshes.", "BoltzTraP2 interpolated the bands from 679 k-points that symmetry leaves distinct, and misses further points near the edges by about 1 meV. The crystal's lattice planes lie up to 8.0 Å apart, so each k-point near a band edge was put on a line of 12 across the zone, at right angles to those planes. As a check, the sums were repeated with lines of half as many, and with a Fourier series that is smoother from one line to the next, each time with other random shifts. That changes the given tables of Seebeck coefficients and conductivities by 1% or less, with a coefficient's size taken as at least 86 μV/K and at most 500.", "The highest power factor is sought among the dopings of 10¹⁷ to 10²¹ per cm³ that give the coefficient the carriers' own sign, and leave the Fermi level within 0.5 eV of the gap. At 300, 600 and 900 K it is still rising at one of those limits. At 300 K its coefficient is under 100 μV/K in size, so the carriers' own conduction of heat would leave a poor thermoelectric."]}, "run_times": {"this_property": ["r²SCAN+SOC single point with band energies, 3 runs (20 atoms, 36 k-points): from 73 s (bands at 38 k-points) to 3.5 min (bands at 124 k-points) on 16 vCPUs (Intel Xeon), summing to 6.7 min.", "r²SCAN+SOC single point with band energies, 3 runs (20 atoms, 36 k-points): from 3.4 min to 4.8 min (both of those: bands at 166 k-points) on 16 vCPUs (Intel Xeon), summing to 12 min.", "BoltzTraP2, band interpolation and Boltzmann transport, 3 runs (20 atoms, 44 bands): from 74 s (679 irreducible k-points) to 85 s (422 irreducible k-points) on 4 vCPUs (AMD EPYC), summing to 4.0 min.", "BoltzTraP2, band interpolation and search for valleys (20 atoms, 44 bands, 186 irreducible k-points): 4 s on 4 vCPUs (AMD EPYC).", "Together these used 5.2 vCPU-hours."]}}